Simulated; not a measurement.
{"defect": "interstitial O", "stack": "monoclinic ZrO₂(010) between TiN(001) electrodes with 5.5 more O per nm²", "series": ["Interstitial O, in a stack of monoclinic ZrO₂(010) between TiN(001) electrodes with 5.5 more O per nm², by its depth", "Interstitial O inside the electrode, for monoclinic ZrO₂ between electrodes, by the electrode"], "model": "The clean cell has 300 atoms and an area of 108 Å², with sides of 10.7 and 10.8 Å. It repeats the electrode and the oxide with no vacuum, so it's a shorted capacitor with two interfaces, whose outer planes of metal are 22.0 Å apart. The electrode is 5 atomic planes of rock-salt TiN(001). It's strained by +3.3% and −2.3% in the plane, to fit the oxide, which has r²SCAN's lattice. The oxide has 6 O atoms beyond its formula for each interface. From interface 1 to 2, its planes of 8 cations have 14, 16, 16, 16, 16, 16, 16 and 14 O atoms before, between and after them. The learned potential PET-MAD annealed its faces from 2200 K, with springs that kept the electrode whole and the layers from mixing. r²SCAN took the lowest of 3 such stacks, tried 14 local disturbances on it (none of the last round lowered it by over 0.06 eV), and relaxed its atoms and period. It is one model, and a real interface has many structures.", "method": "Plane-wave PAW DFT, with waves that fade out about a cutoff of 510 eV and end at 561, a shifted 2×2×1 k-mesh and 0.2 eV of Gaussian smearing, extrapolated to none. The meta-GGA r²SCAN relaxed all the atoms. The screened hybrid HSE06, the meta-GGA LAK and the GGA PBEsol are single points on its structures. Each functional's last run had a search for lower electronic states, and a free spin unless a note says otherwise. A hybrid gives the oxide the widest gap of these, and is the least suited to the metal. The learned potential PET-MAD tried it in 14 voids of this region, and relaxed 50 more starts around the best. r²SCAN relaxed 4 of the resulting forms. Before r²SCAN's lowest form was chosen, another learned potential relaxed 64 distortions of the best so far, and r²SCAN relaxed 3 of the new forms that it gave. The lattice is the clean stack's. Every formation energy includes r²SCAN's step to a 4×4×1 mesh, which is +0.12 eV. The oxide's band edges are its bulk's in the same functional, lined up by the potential at its inner atoms. The cell is neutral, so any charge on the defect comes from the electrodes, whose Fermi level sets it. Every value is for this cell's 9.2 × 10¹³ defects per cm², with no correction to a lone defect. Inside the oxide that density favours smaller charges, lowers a positive defect's levels and raises a negative one's. No value has vibrations or temperature.", "known_errors": "Against 10 measured barriers for electrons, in stacks with stoichiometric interfaces, HSE06 was 1.34 eV off on average (42% of their size), mostly too low. That failed our check, as it did no better between like cases than predicting no change. Against 8 measured barriers for electrons, in stacks with oxidised interfaces, HSE06 was 0.80 eV off on average (25% of their size), mostly too low. That failed our check, as it did no better between like cases than predicting no change. A defect's shift of the barrier had the measured sign in 9 of 9 cases in HSE06, as a median over sites, though 7 of those medians were under 0.1 eV. No formation energy or size of a shift was checked. Where this model's barriers differ from a real gate's, a defect inside the oxide can take another charge there, and its energy differs by about its charge times that. In r²SCAN, doubling the cell's area (at one k-point) lowered the formation energies of charged defects inside the oxide by 0.07 to 0.21 eV in HfO₂ (four cases, averaging 3.5% of their mean size) and by 0.4 to 0.5 eV in SiO₂ (three, 23%). It moved two in amorphous Al₂O₃ by −0.1 and +0.7 eV, the second of which had rebuilt the small cell's glass, and two at an interface by up to 0.06 eV. A harder search, from other random starts, agreed within 0.02 eV in 22 of 23 sampled cases, and lowered one O vacancy in a glass by 1.4 eV (23%). Both used only PET-MAD. Further starts from another learned potential lowered 5 of 50 cases by over 0.1 eV, by a median of 0.4 eV (19%) and up to 4.8, and the method says whether this case had those. No search annealed, so a lower form can still be missed, above all in a glass.", "conventions": "A formation energy exchanges atoms with O₂ molecules. Edges and peaks count from the Fermi level, and the near atoms' places from the defect, with z rising through the oxide from interface 1 to 2. The barrier runs from the Fermi level to the oxide's conduction edge. The bands' shift fades towards a far electrode because the two are shorted. The barrier's shift follows that of the bands back to the nearer interface, and a positive one raises the electrode's effective work function.", "formation_energy_eV": {"HSE06": -0.92, "LAK": -0.69, "r²SCAN": -0.86, "PBEsol": -1.0}, "electron_barrier_of_the_clean_interface_eV": {"HSE06": 1.68, "LAK": 1.42, "r²SCAN": 1.39, "PBEsol": 1.18}, "shift_of_that_barrier_eV": {"HSE06": -0.05, "LAK": -0.04, "r²SCAN": -0.04, "PBEsol": -0.03}, "agreement_of_the_functionals": {"formation_energy": "the same sign in all, with a spread of 0.31 eV, or 36% of its mean size", "shift_of_the_barrier": "the same sign in all, with a spread of 0.02 eV"}, "relaxed_structure": {"r²SCAN": {"bonds_angstrom": {"O301": {"Ti70": 2.05, "Ti87": 2.17, "Ti91": 2.18, "Ti95": 2.22, "Ti92": 2.24}}, "new_bonds_between_host_atoms_angstrom": {"N88–N116": 1.35, "N88–Ti119": 2.06, "Ti118–O125": 2.17}, "broken_bonds_angstrom": {"Ti70–N88": 4.48, "Ti87–N88": 3.49, "N88–Ti91": 4.24, "N88–Ti92": 3.14, "N102–Ti118": 2.75, "N116–Ti118": 3.05, "N116–Ti119": 2.9, "Ti119–O291": 2.84}, "largest_move_of_a_host_atom_angstrom": {"within 5 Å": 2.48, "beyond": 0.21}, "near_atoms_angstrom": {"O301": [0.0, 0.0, 0.0], "Ti70": [0.0, -0.05, -2.05], "Ti87": [2.11, -0.47, 0.22], "Ti91": [0.32, 2.15, 0.11], "Ti95": [-0.3, -2.18, 0.33], "Ti92": [-2.2, 0.38, 0.15], "N88": [-0.63, -1.44, 2.16], "N75": [2.35, 1.66, 0.17], "N54": [2.04, -0.45, -1.98], "N59": [-2.09, 0.38, -1.95], "N58": [0.29, 2.08, -1.98], "N68": [-0.34, -2.15, -1.95], "N89": [-2.42, -1.72, 0.15], "N106": [0.25, 2.15, 2.1], "Ti118": [-0.27, 0.36, 3.04], "N79": [-1.8, 2.51, 0.19], "N102": [2.18, -0.5, 2.15]}}}, "other_minima_without_the_electronic_search": {"r²SCAN": [{"eV_higher": 0.11, "bonded_to": "five Ti"}, {"eV_higher": 0.24, "bonded_to": "five Ti"}, {"eV_higher": 0.53, "bonded_to": "five Ti"}, {"eV_higher": 1.8, "bonded_to": "four Ti"}, {"eV_higher": 1.97, "bonded_to": "four Ti"}]}, "electrons": {"HSE06": {"oxide_edges_nearest_the_defect_in_the_clean_stack_eV": {"valence": -3.53, "conduction": 1.68}, "bader_charges": {"O301": -1.43, "Ti70": 1.91, "Ti87": 2.02, "Ti91": 1.98, "Ti95": 1.99, "Ti92": 1.98}, "their_changes_from_the_clean_stack": {"Ti70": 0.07, "Ti87": 0.03, "Ti91": 0.01, "Ti95": 0.0, "Ti92": 0.01}, "spin_on_the_near_atoms_muB": 0.0, "shift_of_the_oxide's_bands_eV_by_distance_from_that_interface": {"4 Å": -0.03, "8 Å": -0.02, "11 Å": -0.02, "14 Å": -0.01, "18 Å": 0.01}}, "LAK": {"oxide_edges_nearest_the_defect_in_the_clean_stack_eV": {"valence": -2.86, "conduction": 1.42}, "bader_charges": {"O301": -1.42, "Ti70": 1.93, "Ti87": 2.02, "Ti91": 2.0, "Ti95": 1.99, "Ti92": 1.99}, "their_changes_from_the_clean_stack": {"Ti70": 0.07, "Ti87": 0.02, "Ti91": 0.01, "Ti95": -0.01, "Ti92": 0.0}, "spin_on_the_near_atoms_muB": 0.0, "shift_of_the_oxide's_bands_eV_by_distance_from_that_interface": {"4 Å": -0.02, "8 Å": -0.02, "11 Å": -0.02, "14 Å": -0.01, "18 Å": 0.0}}, "r²SCAN": {"oxide_edges_nearest_the_defect_in_the_clean_stack_eV": {"valence": -2.76, "conduction": 1.39}, "bader_charges": {"O301": -1.39, "Ti70": 1.87, "Ti87": 1.96, "Ti91": 1.93, "Ti95": 1.93, "Ti92": 1.93}, "their_changes_from_the_clean_stack": {"Ti70": 0.07, "Ti87": 0.03, "Ti91": 0.01, "Ti95": 0.0, "Ti92": 0.01}, "spin_on_the_near_atoms_muB": 0.0, "shift_of_the_oxide's_bands_eV_by_distance_from_that_interface": {"4 Å": -0.02, "8 Å": -0.02, "11 Å": -0.02, "14 Å": -0.01, "18 Å": 0.01}}, "PBEsol": {"oxide_edges_nearest_the_defect_in_the_clean_stack_eV": {"valence": -2.41, "conduction": 1.18}, "bader_charges": {"O301": -1.33, "Ti70": 1.77, "Ti87": 1.85, "Ti91": 1.83, "Ti95": 1.83, "Ti92": 1.82}, "their_changes_from_the_clean_stack": {"Ti70": 0.07, "Ti87": 0.03, "Ti91": 0.02, "Ti95": 0.01, "Ti92": 0.01}, "spin_on_the_near_atoms_muB": 0.0, "shift_of_the_oxide's_bands_eV_by_distance_from_that_interface": {"4 Å": -0.01, "8 Å": -0.01, "11 Å": -0.02, "14 Å": 0.0, "18 Å": 0.01}}}, "run_times": ["survey of an interstitial's places with the learned potential PET-MAD (301 atoms): 119 s on 16 vCPUs (AMD EPYC).", "search of the defect's forms with the learned potential PET-MAD (301 atoms): 532 s on 16 vCPUs (AMD EPYC).", "relaxation with r²SCAN, 8 runs (300 to 301 atoms): 106 to 975 s each on 16 vCPUs (AMD EPYC, Intel Xeon).", "single point with r²SCAN, 4 runs (300 to 301 atoms): 220 to 1,033 s each on 32 vCPUs (AMD EPYC).", "relaxations with a learned potential, and not DFT (301 atoms): 14 s on one shared H100.", "single point with HSE06, 2 runs (300 to 301 atoms): 222 to 459 s each on one H200.", "single point with LAK, 2 runs (300 to 301 atoms): 577 to 1,217 s each on 32 vCPUs (AMD EPYC).", "single point with PBEsol, 2 runs (300 to 301 atoms): 418 to 683 s each on 32 vCPUs (AMD EPYC)."]}